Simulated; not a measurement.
{"formula": "GaP", "space_group": "F-43m", "property": "point defect", "of": {"defect": "Ga vacancy"}, "method": {"name": "HSE06 supercell at one k-point, with the atoms relaxed from where r²SCAN left them after a search in PBEsol, and corrected for its size, with r²SCAN's changes of energy in a larger supercell of 128 atoms", "program": "VASP 6.6.1, with our DFT code for the band gap and the permittivities, and pydefect 0.10.1 for the correction", "known_error": "This sort of defect wasn't checked systematically, but donors' levels deeper than 0.1 eV were 0.3 eV from measured ones on average, and anion vacancies' 0.5 eV; it binds localised holes less deeply than our study in r²SCAN, by up to 2 eV in the widest gaps; those tests had no larger supercell and no relaxation in the hybrid."}, "notes": ["VASP then relaxed the perfect cell and eight of the defect's structures in HSE06, on the same lattice. The perfect cell's atoms hardly moved. The valence-band top is the perfect cell's highest level, moved by r²SCAN's step from its k-point to the true top, and the gap of 2.3 eV is HSE06's by our DFT code.", "At a charge of −1 or above, the vacancy's holes can bond the anions around it in many ways. So further starting structures brought those anions together, or moved one towards the empty site. The most promising new structures, if any, were also relaxed in r²SCAN, and count where it finds them clearly lower. A still lower one isn't ruled out.", "The remaining notes are on the crystal's structure and ground state.", "The gap in r²SCAN is typically 20 to 30% too narrow, by our tests."], "caution": "Some of these results are doubtful; see the notes after them.", "structure": {"cell": {"a": 5.452}, "sites": [["Ga", "4a", 0, 0, 0], ["P", "4c", 0.25, 0.25, 0.25]], "relaxed_in": "r²SCAN", "starting_structure": "a measured one from the Crystallography Open Database"}, "values": {"host_band_gap_eV": 2.27, "stable_charges": [3, 1, -2, -3], "further_charges_may_be_stable": true, "transition_levels": [{"charges": "+3/+1", "above_valence_band_eV": 0.42, "below_conduction_band_eV": 1.84}, {"charges": "+1/-2", "above_valence_band_eV": 1.06, "below_conduction_band_eV": 1.21}, {"charges": "-2/-3", "above_valence_band_eV": 1.3, "below_conduction_band_eV": 0.97}], "capture_of_a_carrier": {"charge_before": -2, "captures": "electron", "zero_phonon_line_eV": 0.97, "relaxation_energy_eV": 0.24, "mean_phonon_energy_meV": 26, "huang_rhys_factor": null, "classical_barrier_to_nonradiative_capture_eV": null, "emission_peak_if_radiative_eV": 0.73, "emission_width_at_300_K_eV": 0.27}}, "ground_state": {"method": "r²SCAN", "program": "our DFT code", "energy_above_hull_meV_per_atom": 0, "magnetic_order": "none"}, "notes_on_the_results": {"notes": ["Charges from +3 to −3 were calculated, in a supercell of 54 atoms whose images lie 11.6 Å apart. There, at one mean-value k-point, away from Γ, VASP relaxed 38 defect structures with PBEsol, and then, with r²SCAN, the best at each charge that the defect held. A relaxation stops, often at its first step in the second functional, once it is predicted to gain under 4 meV more in the first or 8 meV in the second, and that gain is counted. One that runs out of steps may have up to 50 meV left. The size correction (after Kumagai and Oba) uses a static permittivity of 11.4.", "A hybrid can put a charge's structures and spins in another order than r²SCAN does, and tends to favour bonds between anions. So any other one that r²SCAN had relaxed was to be repeated too, if by r²SCAN's differences of energy it would come within 0.5 eV of being stable in HSE06, or within 0.8 eV where it has more such bonds than r²SCAN's choice. That added two relaxations, at a charge of −1, but none of them changes the stable states. These states were compared only in the first supercell.", "With r²SCAN, VASP also relaxed the states that are stable or nearly so in a larger supercell, of 128 atoms whose images lie 15.4 Å apart, and corrected them likewise. That changed their energies by +0.01 eV at +3, +0.12 eV at +2, +0.13 eV at +1, +0.11 eV at 0, +0.16 eV at −1, +0.15 eV at −2 and +0.06 eV at −3. HSE06 wasn't run in that cell, and its energies at those charges are given the same changes.", "As the Fermi level rises through the gap, the defect's charge goes from +3 to +1, then −2, then −3. (+3/+1) lies 0.42 eV above the valence-band top and 1.84 eV below the conduction-band bottom. It takes more than one electron at once (negative U), and there the charge +2 lies 0.13 eV higher. (+1/−2) lies 1.06 eV above the valence-band top and 1.21 eV below the conduction-band bottom. It takes more than one electron at once (negative U), and there the charge 0 lies 0.27 eV higher and −1 lies 0.09 eV higher. (−2/−3) lies 1.30 eV above the valence-band top and 0.97 eV below the conduction-band bottom.", "Counting from the valence-band top, the study from r²SCAN's energies, in the same gap, has (+3/+1) at 0.31 eV; (+1/−2) unsettled at 0.89 eV; (−2/−3) at 1.35 eV. That study's energy at a charge of −2 isn't plain r²SCAN's, whose self-interaction tends to spread a carrier. The trapped hole's energy is taken from its orbital, as calculated in the same structure without that carrier.", "At a charge of −3, its 4 nearest P (at first 2.36 Å away) move about 0.2 Å inwards. At a charge of −2, with one unpaired electron and 64% of the atoms' spin on two P, its 4 nearest P (at first 2.36 Å away) move by up to 0.3 Å inwards. At a charge of +1, one P atom nearby moves 2.3 Å, into the empty site, and then has 3 P at 2.26 Å. At a charge of +3, one P atom nearby moves 2.3 Å, into the empty site, and then has 3 P at 2.25 Å.", "The defect's own relaxation in HSE06 gained 0.02 eV at +3, 0.00 eV at +2, 0.01 eV at +1, 0.01 eV at 0, 0.01 eV at −1, 0.01 eV at −2 and 0.01 eV at −3. With self-interaction taken out, the study in r²SCAN traps a hole 1.35 eV from the valence-band top, at a charge of −2. Methods can differ by half an eV or more on such a carrier, even on one structure.", "At a charge of −2 the defect can capture an electron from the conduction-band bottom, which frees 0.97 eV. The atoms then move, by 2.1 amu^½ Å in mass-weighted distance, and give 0.24 eV to phonons, so the emission peaks at 0.73 eV. Of that relaxation, 0.06 eV is the correction for the cell's size, mostly for the ions' polarisation beyond it. The motion and its forces are only those within the cell. By the forces that set off that motion, the phonons' mean energy is 26 meV. That makes the band 0.19 eV wide at half its height in the cold, and 0.27 eV at 300 K. The classical barrier to capture and the Huang–Rhys factor are too sensitive to the small forces that were left on the initial structure to be given. Any error in HSE06's gap passes into these energies. Stiff modes rule the phonons' mean energy, so a Huang–Rhys factor made from it would be a lower bound. In our one test, HSE06 put the emission of C in GaN 0.6 eV too low.", "At a charge of +1 and +3 it has in effect become P on Ga's site beside a vacancy of P. No barrier to that change was calculated, so a plain vacancy may persist, with other levels. Only the nearest neighbours are listed, so longer bonds may be left out."]}, "run_times": {"this_property": ["Our DFT code, r²SCAN single point (2 atoms, 6×6×6 k-mesh): 5 s on 4 vCPUs (Intel Xeon).", "Our DFT code, HSE06 single point with band energies (2 atoms, 6×6×6 k-mesh, bands at 2 k-points): 8 s on 16 vCPUs (AMD EPYC).", "Our DFT code, r²SCAN single point with band energies (2 atoms, 432 k-points, bands at 4 k-points): 2 s on 4 vCPUs (AMD EPYC 9R45).", "Our DFT code, r²SCAN DFPT Γ-point phonons, permittivity and Born charges with their ground state (2 atoms, 7×7×7 k-mesh, 12×12×12 k-mesh for the density and further k-points of its own for the field's response): 9 s on 4 vCPUs (Intel Xeon 6975P-C).", "pydefect, finite-size charge corrections, 63 runs: 1 to 3 s each on 4 vCPUs, summing to 2.1 min.", "Its runs, timed or not, include those on the perfect crystal, and the semilocal search for the defect's structures."]}}